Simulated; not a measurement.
{"formula": "Pt3Ag3Au", "space_group": "P6_3/m", "property": "orbital make-up of the electronic states", "method": {"name": "r²SCAN, with Löwdin's projections of the states", "program": "our DFT code", "known_error": "In our tests on 61 crystals, our DFT code and VASP agreed within 0.05 eV on a centre and 1 point on a share nine times in ten, but another choice of orbitals often changes a share by 10 to 60% of itself, and typically moves a centre by 0.1 eV, or by 0.3 for an early metal's d and 0.7 for a metal's p."}, "notes": ["Our DFT code projects the states on free atoms' orbitals, made orthogonal by Löwdin's method, and our own script averages over energy, so counts and shares are approximate.", "A shell's centre is the mean energy of the middle 80% of its filled states, over all its element's atoms, and its marks are the means around their 10% and 90% points. Its count includes its share of the bonds, so a formally empty shell has one too.", "Energies are from the Fermi level, and states are counted down to −12 eV. A shell may have gaps between its marks, so its centre is a mean and needn't be a level. Weight in a distant band can pull a mark far out, and the centre too.", "Densities of states are of both spins, and are converged to about 5%, except beside narrow peaks and in dips. Those at the Fermi level are averaged over about 0.1 eV, so beside a steep edge they take in its tail.", "The rest of the states lies in shells that aren't named, such as most elements' outer s, or in no orbital, as between the atoms. Most metals' empty p shells aren't projected on, so their neighbours' counts and shares take in part of that weight.", "These states are calculated without spin–orbit coupling, which would split Au 5d and Pt 5d."], "values": {"filled_shells": {"Pt 5d": {"electrons_per_atom": 9.1, "centre_eV": -2.68, "lower_mark_eV": -5.4, "upper_mark_eV": -0.7}, "Ag 4d": {"electrons_per_atom": 9.8, "centre_eV": -4.4, "lower_mark_eV": -6.0, "upper_mark_eV": -2.4}, "Au 5d": {"electrons_per_atom": 9.8, "centre_eV": -4.17, "lower_mark_eV": -6.0, "upper_mark_eV": -2.2}}, "states_at_the_fermi_level_per_eV_per_atom": 0.42, "mean_states_per_eV_per_atom_in_ranges_from_the_fermi_level": {"−1.5 to 0 eV": 1.14, "−0.3 to 0 eV": 0.49, "0 to 0.3 eV": 0.41, "0 to 1.5 eV": 0.33}, "shares_at_the_fermi_level_percent": {"Pt 5d": 65, "Ag 4d": 5, "Au 5d": 3, "the rest": 26}, "states_at_the_fermi_level_per_eV_per_atom_of_its_element": {"Pt 5d": 0.64, "Ag 4d": 0.053, "Au 5d": 0.096}}, "structure": {"cell": {"a": 7.532, "c": 4.657}, "sites": [["Pt", "6h", 0.0461, 0.2309, 0.25], ["Ag", "6h", 0.4726, 0.3791, 0.25], ["Au", "2c", "1/3", "2/3", 0.25]], "relaxed_in": "r²SCAN", "starting_structure": "a calculated one from the Alexandria database"}, "ground_state": {"method": "r²SCAN", "program": "our DFT code", "energy_above_hull_meV_per_atom": 68, "magnetic_order": "none"}, "notes_on_the_results": {"notes": ["Within 1.5 eV of the Fermi level the density of states, per eV and atom and averaged over about 0.1 eV, is highest (1.86) at −0.95 eV. It stays above half of that from −1.43 to −0.48 eV. Within 1.5 eV of the Fermi level it is lowest (0.29) at +1.30 eV."]}, "run_times": {"this_property": ["Our DFT code, r²SCAN single point with density of states (14 atoms, 288 k-points, 1,400-point k-mesh for the density of states): 54 s on 16 vCPUs (Intel Xeon)."]}}